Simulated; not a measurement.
{"formula": "Y3Ni2AuIn3", "space_group": "P-62m", "property": "orbital make-up of the electronic states", "method": {"name": "r²SCAN, with Löwdin's projections of the states", "program": "our DFT code", "known_error": "In our tests on 61 crystals, our DFT code and VASP agreed within 0.05 eV on a centre and 1 point on a share nine times in ten, but another choice of orbitals often changes a share by 10 to 60% of itself, and typically moves a centre by 0.1 eV, or by 0.3 for an early metal's d and 0.7 for a metal's p."}, "notes": ["Our DFT code projects the states on free atoms' orbitals, made orthogonal by Löwdin's method, and our own script averages over energy, so counts and shares are approximate.", "A shell's centre is the mean energy of the middle 80% of its filled states, over all its element's atoms, and its marks are the means around their 10% and 90% points. Its count includes its share of the bonds, so a formally empty shell has one too.", "Energies are from the Fermi level, and states are counted down to −12 eV, or −17 for Y 4d, In 5s and In 5p. A shell may have gaps between its marks, so its centre is a mean and needn't be a level. Weight in a distant band can pull a mark far out, and the centre too.", "Densities of states are of both spins, and are converged to about 5%, except beside narrow peaks and in dips. Those at the Fermi level are averaged over about 0.1 eV, so beside a steep edge they take in its tail.", "The rest of the states lies in shells that aren't named, such as most elements' outer s, or in no orbital, as between the atoms. Most metals' empty p shells aren't projected on, so their neighbours' counts and shares take in part of that weight.", "The d shell of Y is wide enough to take in part of the neighbours' states, so its weight in the filled states and at the Fermi level can be too high.", "These states are calculated without spin–orbit coupling, which would split Au 5d and In 5p."], "values": {"filled_shells": {"Y 4d": {"electrons_per_atom": 2.1, "centre_eV": -2.03, "lower_mark_eV": -5.5, "upper_mark_eV": -0.2}, "Ni 3d": {"electrons_per_atom": 8.9, "centre_eV": -1.54, "lower_mark_eV": -2.1, "upper_mark_eV": -0.9}, "Au 5d": {"electrons_per_atom": 9.5, "centre_eV": -5.27, "lower_mark_eV": -6.3, "upper_mark_eV": -4.1}, "In 5s": {"electrons_per_atom": 1.2, "centre_eV": -5.88, "lower_mark_eV": -7.9, "upper_mark_eV": -2.4}, "In 5p": {"electrons_per_atom": 2.4, "centre_eV": -2.4, "lower_mark_eV": -5.8, "upper_mark_eV": -0.3}}, "states_at_the_fermi_level_per_eV_per_atom": 0.57, "mean_states_per_eV_per_atom_in_ranges_from_the_fermi_level": {"−1.5 to 0 eV": 1.02, "−0.3 to 0 eV": 0.76, "0 to 0.3 eV": 0.44, "0 to 1.5 eV": 0.45}, "shares_at_the_fermi_level_percent": {"Y 4d": 40, "In 5p": 30, "Ni 3d": 16, "In 5s": 1, "Au 5d": 1, "the rest": 11}, "states_at_the_fermi_level_per_eV_per_atom_of_its_element": {"Y 4d": 0.69, "Ni 3d": 0.41, "Au 5d": 0.059, "In 5s": 0.022, "In 5p": 0.51}}, "structure": {"cell": {"a": 7.585, "c": 3.811}, "sites": [["Y", "3f", 0.4066, 0, 0], ["Ni", "2d", "1/3", "2/3", 0.5], ["Au", "1a", 0, 0, 0], ["In", "3g", 0.7243, 0, 0.5]], "relaxed_in": "r²SCAN", "starting_structure": "a calculated one from the Open Quantum Materials Database"}, "ground_state": {"method": "r²SCAN", "program": "our DFT code", "energy_above_hull_meV_per_atom": 38, "magnetic_order": "none"}, "notes_on_the_results": {"notes": ["Within 1.5 eV of the Fermi level the density of states, per eV and atom and averaged over about 0.1 eV, is highest (2.64) at the lower end of that range. Within 1.5 eV of the Fermi level it is lowest (0.25) at +0.75 eV."]}, "run_times": {"this_property": ["Our DFT code, r²SCAN single point with density of states (9 atoms, 324 k-points, 1,700-point k-mesh for the density of states): 27 s on 16 vCPUs (AMD EPYC)."]}}